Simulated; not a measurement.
{"formula": "Sr2TaWO6", "space_group": "Fm-3m", "property": "electric field gradients and quadrupole couplings", "method": {"name": "r²SCAN+U (U = 3 eV on W)", "program": "dft", "known_error": "In our tests on 74 crystals, none a known magnet or with a U, 83 quadrupole couplings lay typically 10% from the measured ones, but small ones can be far off, and in four salts with nearly degenerate d orbitals Fe's Mössbauer splittings were mostly 1.6 to 3 times too large."}, "notes": ["The gradients are for atoms at rest. Vzz is the tensor's principal value of largest size. A coupling is the size of eQVzz/h, for the isotope's tabulated quadrupole moment Q (Stone, IAEA, INDC(NDS)-0833, 2021).", "Spin–orbit coupling is left out, which can move the gradients at and beside W and Ta. In our tests it moved some heavy elements' by next to nothing, and Bi's in Bi₂Se₃ by over half.", "We haven't compared a gradient at W with measurement, so the known error doesn't cover it.", "The remaining notes are on the crystal's structure and ground state.", "The gap in r²SCAN+U may be too narrow, but a U on Mo or W can also open a gap in a crystal that is really a metal.", "The magnetic orders were compared without spin–orbit coupling, which is strong on W, and can change which is lowest.", "r²SCAN+U can choose the wrong magnetic order, or give one to a crystal that really has none."], "caution": "The crystal's structure or ground state is in some doubt; see the notes after the results.", "values": {"sites": {"Sr": {"Vzz_1e21_V_per_m2": -0.022, "asymmetry": 0.0, "isotope": "87Sr", "quadrupole_coupling_size_MHz": 0.159, "highest_NQR_line_MHz": 0.027}, "W": {"Vzz_1e21_V_per_m2": -0.41, "asymmetry": 0.0}, "Ta": {"Vzz_1e21_V_per_m2": -0.45, "asymmetry": 0.0, "isotope": "181Ta", "quadrupole_coupling_size_MHz": 34.6, "highest_NQR_line_MHz": 7.41}, "O": {"Vzz_1e21_V_per_m2": 2.29, "asymmetry": 0.16, "Vzz_axis": "along ⟨100⟩ (along its bonds to Ta and W)", "isotope": "17O", "quadrupole_coupling_size_MHz": 1.41, "highest_NQR_line_MHz": 0.422}}}, "structure": {"cell": {"a": 8.1}, "sites": [["Sr", "8c", 0.25, 0.25, 0.25], ["W", "4a", 0, 0, 0], ["Ta", "4b", 0.5, 0.5, 0.5], ["O", "24e", 0.2564, 0, 0]], "relaxed_in": "r²SCAN+U (U = 3 eV on W)", "starting_structure": "a guess, made by putting other elements into a known structure and scaling its cell"}, "ground_state": {"method": "r²SCAN+U", "program": "dft", "energy_above_hull_meV_per_atom": 74, "magnetic_order": "antiferromagnetic"}, "notes_on_the_results": {"notes": ["By Löwdin's projections, O's p orbital along the axis of Vzz holds 1.62 electrons, and the two across it 1.70 each on average. These counts move charge from anions to cations, so they compare only between sites with like neighbours, and to about 0.03 electron. In our tests an imbalance of under 0.2 electron followed the gradient poorly.", "The gradients are those of the magnetic state, whose order, uneven filling of the orbitals or slight distortion can give a site a gradient or an asymmetry that the structure's symmetry forbids. Where it makes a site's atoms differ, the largest is given. Vzz runs from +2.17 to +2.29 at O. An NQR line leaves out the hyperfine field of that order, which would split it.", "The remaining notes are on the crystal's structure and ground state.", "The lowest calculated mixture of competing phases rests on the fitted energy of W, with which that metal's compounds are usually off by 0.1 eV for each of its atoms, and seldom by over 0.3. Alloys and other metal-rich compounds of W are left out in r²SCAN+U, and one of them might lower the mixture."]}, "run_times": {"this_property": ["r²SCAN+U single point with electric field gradients (20 atoms, 150 k-points, spin-polarised): 20 s on 16 vCPUs (AMD EPYC).", "r²SCAN+U single point (20 atoms, 150 k-points, spin-polarised): 20 s on 16 vCPUs (AMD EPYC).", "Together these used 11 vCPU-minutes."]}}